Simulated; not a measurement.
{"formula": "Ca2AgSn", "space_group": "Fm-3m", "property": "Mössbauer parameters", "of": {"nucleus": "119Sn"}, "method": {"name": "r²SCAN", "program": "dft", "known_error": "In our tests its isomer shifts missed 27 measured ones by 0.12 mm/s on average, and its splittings were typically a quarter off, and too large for tin(II)."}, "notes": ["The parameters are for atoms at rest. Velocities are for the γ ray of 23.87 keV.", "The isomer shift is against CaSnO₃ or SnO₂, from the density at the nucleus by a straight line that is fitted to the measured shifts of 27 sites. How well it ranks similar crystals hasn't been tested.", "The values leave out spin–orbit coupling."], "structure": {"cell": {"a": 7.512}, "sites": [["Ca", "8c", 0.25, 0.25, 0.25], ["Ag", "4a", 0, 0, 0], ["Sn", "4b", 0.5, 0.5, 0.5]], "relaxed_in": "r²SCAN", "starting_structure": "a calculated one from the Materials Project"}, "values": {"sites": {"Sn": {"isomer_shift_mm_per_s": 1.98, "quadrupole_splitting_mm_per_s": 0}}}, "ground_state": {"method": "r²SCAN", "program": "dft", "energy_above_hull_meV_per_atom": 25, "magnetic_order": "none"}, "notes_on_the_results": {"notes": ["By Löwdin's projections, Sn's valence shell holds 1.47 s and 3.54 p electrons. These counts move charge from anions to cations, so they compare only between sites with like neighbours, and to about 0.03 electron. In a few test crystals an s electron was worth about +3.6 mm/s of shift, and a p electron −0.4."]}, "run_times": {"this_property": ["r²SCAN single point with electric field gradients, 2 runs (4 atoms): 12 s (16×16×16 k-mesh) and 15 s (21×21×21 k-mesh) on 4 vCPUs (AMD EPYC).", "r²SCAN single point (4 atoms, 2,000 k-points): 9 s on 4 vCPUs (AMD EPYC).", "Together these used 2.4 vCPU-minutes."]}}